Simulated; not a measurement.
{"formula": "LiCa2SiN3", "space_group": "P2_1/c", "property": "orbital make-up of the electronic states", "method": {"name": "r²SCAN, with Löwdin's projections of the states", "program": "our DFT code", "known_error": "In our tests on 61 crystals, our DFT code and VASP agreed within 0.05 eV on a centre and 1 point on a share nine times in ten, but another choice of orbitals often changes a share by 10 to 60% of itself, and typically moves a centre by 0.1 eV, or by 0.3 for an early metal's d and 0.7 for a metal's p."}, "notes": ["Our DFT code projects the states on free atoms' orbitals, made orthogonal by Löwdin's method, and our own script averages over energy, so counts and shares are approximate.", "A shell's centre is the mean energy of the middle 80% of its filled states, over all its element's atoms, and its marks are the means around their 10% and 90% points. Its count includes its share of the bonds, so a formally empty shell has one too.", "What a shell has below the lowest energy that is counted, as in the 2s bands of N, O and F, is left out, so its count can be short.", "Energies are from the valence-band top, and states are counted down to −12 eV. A shell may have gaps between its marks, so its centre is a mean and needn't be a level. Weight in a distant band can pull a mark far out, and the centre too.", "The shares of the highest filled and the lowest empty state are means over any states that are degenerate with them. Those within 0.3 eV can differ, since a flatter band nearby can outweigh that state.", "The rest of the states lies in shells that aren't named, such as most elements' outer s, or in no orbital, as between the atoms. Most metals' empty p shells aren't projected on, so their neighbours' counts and shares take in part of that weight.", "The empty d shell of Ca is projected on for the shares, and not for the counts.", "The d shell of Ca is wide enough to take in part of the neighbours' states, so its weight in the filled states can be too high.", "The remaining notes are on the crystal's structure and ground state.", "The gap in r²SCAN is typically 20 to 30% too narrow, by our tests."], "values": {"filled_shells": {"Si 3p": {"electrons_per_atom": 1.1, "centre_eV": -3.6, "lower_mark_eV": -4.6, "upper_mark_eV": -2.1}, "N 2p": {"electrons_per_atom": 4.7, "centre_eV": -1.92, "lower_mark_eV": -4.7, "upper_mark_eV": -0.3}}, "shares_within_0.3_eV_of_the_valence_band_top_percent": {"N 2p": 86, "Ca 3d": 11, "the rest": 3}, "shares_within_0.3_eV_of_the_conduction_band_bottom_percent": {"Ca 3d": 72, "N 2p": 6, "Si 3p": 6, "the rest": 16}, "shares_of_the_highest_filled_state_percent": {"N 2p": 88, "Ca 3d": 9, "the rest": 3}, "shares_of_the_lowest_empty_state_percent": {"Ca 3d": 76, "Si 3p": 8, "N 2p": 5, "the rest": 11}}, "structure": {"cell": {"a": 6.214, "b": 5.935, "c": 9.608, "beta": 95.21}, "sites": [["Li", "4e", 0.1698, 0.1365, 0.0861], ["Ca", "4e", 0.0863, 0.6913, 0.169], ["Ca", "4e", 0.4457, 0.1313, 0.8413], ["Si", "4e", 0.3469, 0.5989, 0.9246], ["N", "4e", 0.2362, 0.0254, 0.275], ["N", "4e", 0.2382, 0.6374, 0.4512], ["N", "4e", 0.3562, 0.069, 0.5797]], "relaxed_in": "r²SCAN", "starting_structure": "a calculated one from the Materials Cloud three-dimensional crystals database, as copied in the data set Massive Atomic Diversity"}, "ground_state": {"method": "r²SCAN", "program": "our DFT code", "energy_above_hull_meV_per_atom": 49, "magnetic_order": "none"}, "run_times": {"this_property": ["Our DFT code, r²SCAN single point with density of states, 2 runs (28 atoms, 60 k-points, 540-point k-mesh for the density of states): 58 to 76 s each on 16 vCPUs (AMD EPYC).", "Of these, the runs added for the analysis of the shells (methods run: r²SCAN) used 20 vCPU-minutes.", "Of these, the runs added for the analysis of the band edges (methods run: r²SCAN) used 15 vCPU-minutes.", "A calculation may also rest on runs that weren't added for it."]}}